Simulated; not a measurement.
{"formula": "Cu2SO4", "space_group": "Fddd", "property": "relaxed structure and formation energy", "method": {"name": "r²SCAN+rVV10", "program": "dft", "known_error": "On layered crystals in our tests, it missed measured formation enthalpies by 0.08 eV per atom and volumes by 1.9% on average. Its competing phases and elements may have used one too. Put on one zero, their energies agreed within 0.13 meV per atom in nine of ten, but about one magnetic run in fifty ended in another state."}, "notes": ["A learned potential took the relaxation's first steps, and DFT finished it. No distortion of lower symmetry was looked for, except any that an order of spins or orbitals brings, so the crystal may be unstable against one.", "The hull is built from a list of measured and predicted phases of these elements, in the same method. Most of those were relaxed by a learned potential and then loosely by DFT, which in a few left the potential's cell as it was.", "In our tests the cohesive energies of 22 transition metals missed by 0.4 eV per atom on average, and a compound carries its elements' errors in proportion.", "The formation energy is relative to fcc Cu, orthorhombic S₈ and O₂ molecules.", "r²SCAN binds monovalent Cu in oxides too weakly against divalent Cu and the metal, by about 0.1 eV for each Cu atom in our test against measurement. So it makes Cu₂O unstable against CuO and Cu, though the real one is stable.", "r²SCAN+rVV10 puts Cu's and Ag's filled d levels too high, so such a compound's gap is typically 0.8 to 1.5 eV too narrow, and can close."], "structure": {"origin_choice": 2, "cell": {"a": 4.298, "b": 10.918, "c": 14.479}, "sites": [["Cu", "16g", 0.125, 0.125, 0.4303], ["S", "8a", 0.125, 0.125, 0.125], ["O", "32h", 0.0709, 0.2971, 0.4355]], "relaxed_in": "r²SCAN+rVV10", "before_relaxation": {"source": "a calculated one from the Materials Project", "space_group": "Fddd", "origin_choice": 2, "cell": {"a": 4.606, "b": 10.871, "c": 15.014}, "sites": [["Cu", "16g", 0.125, 0.125, 0.4267], ["S", "8a", 0.125, 0.125, 0.125], ["O", "32h", 0.0598, 0.2967, 0.4341]]}}, "values": {"formation_energy_eV_per_atom": -0.998, "energy_above_hull_meV_per_atom": 86, "cohesive_energy_eV_per_atom": 4.25, "band_gap_eV": 1.56, "gap_is_direct": false, "least_direct_gap_eV": 1.6, "density_g_per_cm3": 4.36, "volume_Å3_per_atom": 12.13, "magnetic_order": "none", "dimensions_of_bonding": 3, "is_polar": false, "nearest_neighbours_Å": {"S–O": 1.48, "Cu–O": 1.9}, "neighbours": {"Cu": "4 O (2 at 1.90 and 2 at 2.49 Å, the nearest two 175° apart) and 2 Cu at 2.68 Å [CuO₄, with angles of 72, 78, 104 and 175°]", "S": "4 O at 1.48 Å", "O": "1 S at 1.48 Å and 2 Cu at 1.90 and 2.49 Å"}, "lowest_mixture_of_other_formulas": [{"formula": "CuSO4", "space_group": "Pnma", "share_of_atoms": 0.857, "formation_energy_eV_per_atom": -1.265, "structure_is_from": "the Materials Project"}, {"formula": "Cu", "share_of_atoms": 0.143}], "energy_above_that_mixture_meV_per_atom": 86}, "measured": ["Measured: density 3.605 g/cm³.", "Measured: formation enthalpy -179.6 kcal/mol (298 K).", "Measured: formation enthalpy -748 kJ/mol, or -1.11 eV/atom (298.15 K).", "Measured: formation enthalpy -179.6 kcal/mol, or -1.113 eV/atom (298 K)."], "notes_on_the_results": {"notes": ["Through its 4 O, Cu shares edges with 2 Cu, and corners with 4 S. Through its 4 O, S shares corners with 8 Cu.", "The strongest bonds, judged by their lengths, form a three-dimensional network, which would be layers without the Cu–O bonds of 2.49 Å or more.", "Another structure of this formula, one built by analogy in space group P2_1/c, lies 17 meV per atom above the crystal.", "No moments survive from a start with parallel spins.", "The band gap is indirect, from a point near k = (0.18, 1, 1) to Γ. The least direct gap lies at Γ. Here k is in the reciprocal axes of the conventional cell."]}, "run_times": {"relaxation_and_ground_state": ["r²SCAN+rVV10 single point (14 atoms, 75 k-points, spin-polarised): 12 s on 4 vCPUs (AMD EPYC).", "r²SCAN+rVV10 relaxation, 2 runs (14 atoms): 7 s (75 k-points, 8 steps) and 7 s (240 k-points, 2 steps) on 16 vCPUs (AMD EPYC).", "r²SCAN+rVV10 single point with band energies (14 atoms, 81 k-points, bands at 95 k-points): 9 s on 16 vCPUs (AMD EPYC).", "r²SCAN+rVV10 single point with band energies, 2 runs (14 atoms, 81 k-points): 6 s (bands at 7 k-points) and 11 s (bands at 21 k-points) on 4 vCPUs.", "Together these used 8.1 vCPU-minutes."]}}